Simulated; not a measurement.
{"material": "amorphous Hf₀.₉Mg₀.₁O₁.₉ on Ge", "family": "amorphous insulators on silicon, germanium and other cubic channels", "design": {"channel": "Ge", "host": "Hf", "guest": "Mg", "share": 0.1, "nitrogen": 0}, "what": "band alignment of amorphous Hf₀.₉Mg₀.₁O₁.₉ and Ge(001), as the mean of 10 stacks", "method": "A stack is periodic, with two abrupt interfaces on Ge(001), and has no native oxide, interlayer, hydrogen or fixed charge. The insulator has just enough extra anions to take the electrons of the faces' cut bonds. The insulator was melted and quenched between the faces by the learned potential PET-MAD, with every mass set to 25 u, under restraints that keep the channel whole, its back bonds free of anions, the anions apart and the film unpolarised. Then r²SCAN relaxed it for up to about eight steps at one k-point, with the channel's inner planes held, and lined up the two sides by the potentials at their atoms. The insulator's edges are medians over 6 cells of the glass alone, which PET-MAD quenched and r²SCAN relaxed. They are from PBE0 with 1/ε∞ of exact exchange, in one snapshot of PET-MAD's zero-point and 300 K vibrations. The channel's edges are HSE06's at r²SCAN's lattice, with the valence edge raised as spin–orbit coupling raises r²SCAN's. The code is our DFT code, but for the channel's lattice and spin–orbit shift and the glass's ε∞, which are VASP's. The optical permittivity is from r²SCAN in VASP.", "check_against_measurements": {"summary": "This method failed its check, against internal photoemission from one group on 12 channels and photoemission from seven groups on silicon. Between channels, a change in the insulator's conduction edge over the channel's valence edge was 0.68 eV off (root mean square), where 0.5 was allowed and predicting no change gives 0.70. A change of insulator was 0.69 eV off for electrons, against 0.64, and 0.87 for holes, against 0.92. Without silica, both were about twice as far off as predicting no change. Against internal photoemission, the conduction edges of insulators other than silica lay 0.5 eV too low on silicon, on average, and 0.5 eV too high on germanium. Barriers for holes were 0.7 eV too high on average, and Al₂O₃'s and HfO₂'s on silicon 0.9 to 2.3 eV too high. Nine of the alloy channels weren't compared, SiGe among them. The channel's gap, which the barrier for electrons subtracts, is unchecked, as are the density, the permittivity and the bonds.", "properties": {}}, "caveats": ["The potential feels no long-range field, and it sets where the ions near the interface end up, and so the interface's dipole. Melting eight pairs again in r²SCAN moved their mean barriers by up to 0.7 eV, and the standard errors leave that out.", "A stack has a gap if r²SCAN gives it over 0.3 eV at its one k-point. The others are averaged in, and the mean is unsound if they are the majority.", "By our own rule, a cell is partly crystallised if its cations' strongest Bragg peak is over half a perfect crystal's. Glassy ones have 0.15 to 0.4 of it, and some lie between.", "The hybrid's gaps of these glasses can miss those of real films by about 2 eV either way. Silica's is 9.9 eV against a measured 8.9 (Afanas'ev and Stesmans, 2000)."], "against_photoemission": "This very pair wasn't compared. In the check's HfO₂ on Ge, the insulator's conduction edge over the channel's valence edge is 0.52 eV above one group's measured value, and the barrier for holes is within 0.1 eV of what follows from that group's gap of the insulator. This design may miss by another amount.", "percent_of_stacks_with_a_gap": 90.0, "channel_gap_ev": 0.618, "values": {"electron_barrier_ev": 2.635, "hole_barrier_ev": 2.74, "insulator_gap_ev": 5.992, "density_g_cm3": 8.674, "optical_permittivity": 4.077}, "standard_errors_of_sampling": {"electron_barrier_ev": 0.159, "hole_barrier_ev": 0.15, "insulator_gap_ev": 0.085, "density_g_cm3": 0.077, "optical_permittivity": 0.036}, "standard_deviation_between_stacks_ev": 0.457, "with_the_glass_edges_from": {"r2scan": {"electron_barrier_ev": 2.172, "hole_barrier_ev": 1.823}, "hse06": {"electron_barrier_ev": 2.553, "hole_barrier_ev": 2.53}, "dielectric_dependent_pbe0_at_rest": {"electron_barrier_ev": 2.901, "hole_barrier_ev": 2.876}}, "partly_crystallised_but_counted_with_the_rest": {"stacks": "0 of 10", "cells_of_the_glass": "0 of 6"}, "definitions": "The barrier for holes is the channel's valence edge less the insulator's, and that for electrons is the insulator's conduction edge less the channel's. By our own rule, the glass's valence edge passes over one filled level for every 20 anions, which in oxides usually puts it 0.2 to 0.7 eV under the highest, and with nitrogen can put it further. Its conduction edge passes over up to as many empty levels that are spread over fewer than ten atoms.", "run_times": ["r²SCAN and HSE06 on the channel's crystal in our DFT code (8 atoms): 44 s on 16 vCPUs (Intel Xeon).", "melt, quench and vibrations of the glass with PET-MAD, 6 runs (104 atoms): 1,799 to 2,653 s each on 4 vCPUs (AMD EPYC).", "r²SCAN relaxation of the glass in our DFT code, 6 runs (104 atoms): 200 to 712 s each on 16 vCPUs (AMD EPYC).", "levels of the glass in our DFT code, once with HSE06 and twice with dielectric-dependent PBE0, 6 runs (104 atoms): 451 to 629 s each on 16 vCPUs (AMD EPYC).", "melt and quench of the insulator on the channel with PET-MAD, 10 runs (226 atoms): 525 to 1,452 s each on 16 vCPUs (AMD EPYC, Intel Xeon).", "r²SCAN relaxation of the stack in our DFT code, 10 runs (226 atoms): 323 to 952 s each on 16 vCPUs (Intel Xeon)."]}